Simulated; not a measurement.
{"formula": "Ca3Ti2O7", "space_group": "Cmcm", "property": "effective masses", "method": {"name": "r²SCAN without spin–orbit coupling or phonons, as the bare bands' conductivity masses, averaged over each edge's carriers at 300 K", "program": "The DFT code and BoltzTraP2 26.3.1", "known_error": "We have no test on bands as narrow as its holes', whose masses depend strongly on the functional, and whose real carriers often hop as small polarons, while in our tests the electrons' masses of 12 semiconductors were 8% off HSE06's."}, "notes": ["A carrier's mass is the harmonic mean over directions.", "The distance to the next band is the least at one k-point, among the states within 0.1 eV of the edge.", "Values are capped at 50 mₑ. A heavier mass is only rough, and the interpolation's noise can make it far too light.", "Coordinates of k are in the reciprocal axes of the conventional cell.", "The remaining notes are on the crystal's structure and ground state.", "The gap in r²SCAN is typically 20 to 30% too narrow, by our tests."], "caution": "Some of these results are doubtful; see the notes after them.", "structure": {"cell": {"a": 19.218, "b": 5.489, "c": 5.41}, "sites": [["Ca", "4c", 0, 0.2415, 0.25], ["Ca", "8g", 0.1864, 0.2354, 0.25], ["Ti", "8g", 0.1002, 0.7469, 0.25], ["O", "4c", 0, 0.6717, 0.25], ["O", "8e", 0.0839, 0, 0], ["O", "8e", 0.3858, 0, 0], ["O", "8g", 0.1986, 0.8175, 0.25]], "relaxed_in": "r²SCAN", "starting_structure": "a calculated one from the Open Quantum Materials Database"}, "values": {"electron_mass_mₑ": 0.79, "electron_masses_by_direction_mₑ": {"along c": 0.49, "along b": 0.57, "along a": "over 50"}, "electron_density_of_states_mass_mₑ": 1.9, "effective_density_of_conduction_states_at_300_K_per_cm3": 6.4e+19, "conduction_bottom_at": "zone-boundary point k = (1, 0, 0)", "distance_to_the_next_conduction_band_eV": 0.01, "hole_mass_mₑ": 5.6, "hole_masses_by_direction_mₑ": {"along b": 3.3, "along c": 5.9, "along a": 16}, "hole_density_of_states_mass_mₑ": 12, "effective_density_of_valence_states_at_300_K_per_cm3": 1.1e+21, "valence_top_at": "near k = (0, 0.51, 0.32)", "distance_to_the_next_valence_band_eV": 0.0}, "ground_state": {"method": "r²SCAN", "program": "dft", "energy_above_hull_meV_per_atom": 20, "magnetic_order": "none"}, "notes_on_the_results": {"notes": ["Electrons, whose edge lies at the zone-boundary point k = (1, 0, 0): 0.49 mₑ along c, 0.57 along b and 96 along a, with a harmonic mean of 0.79. Their density-of-states mass, with all bands and valleys, is 1.87 mₑ. At the edge's own wavevector, the next band lies 0.05 eV higher. Among the states within 0.1 eV of the edge, that vertical distance falls to about 0.01 eV.", "HSE06 puts the valence top at Γ, so the holes' masses may differ from these.", "The remaining notes are on the crystal's structure and ground state.", "Another structure of this formula, one from the Materials Project in space group Cmc2_1, lies 9 meV per atom below the crystal."]}, "run_times": {"this_property": ["r²SCAN single point with band energies, 5 runs (24 atoms, 36 k-points): from 10 s (bands at 48 k-points) to 33 s (bands at 320 k-points) on 16 vCPUs (AMD EPYC), summing to 1.8 min.", "BoltzTraP2, band interpolation and Boltzmann transport (24 atoms, 11 bands, 544 irreducible k-points): 6 s on 4 vCPUs (Intel Xeon).", "r²SCAN single point with band energies (24 atoms, 36 k-points, bands at 1 k-point): 11 s on 4 vCPUs (AMD EPYC).", "Together these used 30 vCPU-minutes."]}}